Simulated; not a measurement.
{"material": "amorphous SiO₂/largely crystalline HfO₂ with an oxide layer of 75% Rb and 25% Ta", "family": "dipole layers between amorphous silica and largely crystalline hafnia", "design": {"dopant": "Ta", "codopant": "Rb", "share": 75}, "added_cations_1e14_per_cm2": {"Rb": 5.44, "Ta": 1.81}, "method": "Learned potentials made this structure. NEP89 quenched the two films, and PET-MAD relaxed them, and then, with every mass set to 25 u, melted the middle of the stack at 5000 K, held it at 3200 K for 4.5 ps, cooled it to 1400 K in 9 ps and then to 100 K, and relaxed it. r²SCAN at 500 eV (PAW, Γ point, dipole correction) then relaxed it for up to 12 steps, towards 0.12 eV/Å. Atoms tagged 0 stayed where the potentials put them, and those tagged 2 moved as one body. The undoped stacks' and crystalline oxides' values were calculated beforehand in the DFT code, with the same PAW files. A threshold shift is the vacuum step of a blank, which is the same stack with a layer of HfO₂, less this stack's.", "check_against_measurements": "This method missed its check: for six elements, differences between mean shifts were 0.32 V off, where 0.25 was allowed and predicting no change gives 0.44. That supports a large change's direction, and not its size. The other quantities are unchecked. No measured shift was compared for Rb.", "limits": "There is no silicon channel, gate metal or fixed charge, and the layer was put at the interface by hand. The potentials have no explicit long-range electrostatics. PET-MAD's energies favour large dipoles more than r²SCAN's do, so it probably exaggerates differences between layers. The slab's free faces can set its gap. The melt's height is fixed by an assumed volume for each oxide, which the added thickness mostly repeats.", "note": "This is one small glass. Its step scatters from glass to glass by 0.6 to 1.2 V, depending on the layer, so only the mean of many is a prediction. A state's shares are as the DFT code divides it among the atoms, and another division would give other shares.", "zero_of_the_shifts": "The blank only adds HfO₂ to HfO₂, which should shift nothing, yet its vacuum step lies 0.26 ± 0.05 V from that of the stack with no layer, for an unknown cause. So the zero of these shifts is unsure by about that much, and those from the blank were mostly more negative than the measured ones.", "threshold_shift_of_all_cells_V": {"mean": -1.514, "standard_error": 0.102, "cells": 122, "mean_from_the_stack_with_no_layer": -1.242}, "r2SCAN": {"vacuum_step_hafnia_less_silica_eV": -0.35, "slab_gap_eV": 3.822, "highest_filled_state_shares": {"Si": 0.05, "O": 0.93, "Hf": 0.0, "Rb": 0.03, "Ta": 0.0}, "lowest_empty_state_shares": {"Si": 0.05, "O": 0.38, "Hf": 0.0, "Rb": 0.01, "Ta": 0.56}, "threshold_shift_V": -1.434, "largest_force_left_eV_per_angstrom": 0.179, "dopants": {"Rb": {"effective_coordination_number": 5.0, "oxygen_bond_angstrom": 2.891, "share_of_its_oxygens_on_Si": 0.61, "share_of_its_oxygens_on_Hf": 0.48}, "Ta": {"effective_coordination_number": 4.24, "oxygen_bond_angstrom": 1.901, "share_of_its_oxygens_on_Si": 0.5, "share_of_its_oxygens_on_Hf": 0.4}}, "Si_O_Si_bridges": 43, "oxygens_on_one_Si": 10, "O_O_bonds": 0}, "structure_from_the_learned_potentials": {"cell_angstrom": [10.5, 10.5, 30.0], "elements": "Si Si Si O O Si O Si O O O O O Si O Si O Si O O O Si O O Si O O O O O Si Si Si O Si Si O Si O O O O Si O Si O O O O O Si Si O O O Si Si O O O Si O O Si O O O O O O O O O O Hf O Hf Hf Hf O O Hf O O O O O O Hf Hf O Hf Hf O O Hf Hf O O Hf Hf Hf O O O Hf O Hf O Hf Hf O O O O O Hf O O Hf O O O O O O O O O O Hf O O O O O Hf O O Hf O O O Hf O O O Rb Rb O O Rb Rb Ta Ta Rb O O Rb O", "tags": "0111111110000101010111011111001000110011111001111100000000010000100101112111222211211221122121221212212121112212111211221111212112112221212222211111111111111111", "positions_angstrom": [[6.223, 4.49, 6.778], [6.436, 4.677, 9.783], [8.254, 2.499, 10.941], [1.881, 7.363, 10.666], [0.441, 9.096, 11.941], [1.399, 5.844, 10.925], [0.85, 5.052, 9.633], [0.878, 5.866, 13.749], [2.135, 4.832, 14.043], [4.187, 0.811, 6.127], [7.568, 8.087, 6.229], [6.368, 3.982, 8.306], [7.666, 4.291, 6.03], [2.151, 0.358, 15.668], [9.73, 7.758, 7.71], [4.946, 10.335, 14.454], [4.166, 2.169, 8.322], [6.761, 2.302, 13.61], [9.373, 4.705, 7.964], [8.083, 2.158, 12.529], [4.887, 4.8, 10.191], [3.498, 0.622, 11.823], [4.89, 8.663, 6.582], [0.396, 5.66, 12.181], [0.516, 9.031, 13.641], [7.169, 3.635, 10.707], [3.949, 3.209, 14.932], [6.675, 9.11, 10.736], [3.679, 10.112, 8.421], [10.27, 10.38, 7.438], [7.263, 10.271, 9.653], [9.988, 9.17, 8.452], [6.169, 7.696, 7.038], [6.127, 0.39, 8.603], [6.243, 7.6, 10.211], [4.341, 5.766, 11.362], [9.416, 6.224, 5.681], [9.2, 7.764, 6.176], [9.635, 3.12, 10.252], [2.81, 5.171, 11.383], [4.247, 10.297, 12.966], [1.19, 7.48, 13.909], [1.449, 8.941, 10.674], [8.571, 9.499, 9.129], [10.389, 3.931, 8.977], [1.708, 9.949, 16.944], [7.91, 1.081, 10.294], [4.575, 1.01, 10.659], [4.82, 7.282, 10.966], [7.241, 3.288, 14.71], [9.216, 4.729, 6.334], [3.746, 9.859, 6.801], [6.428, 7.874, 8.662], [5.076, 3.48, 6.172], [2.205, 9.547, 6.26], [0.645, 10.102, 6.105], [0.906, 2.618, 6.435], [0.977, 9.071, 9.072], [0.717, 1.18, 5.633], [7.056, 6.156, 10.272], [3.995, 2.358, 6.701], [5.842, 6.102, 6.74], [2.51, 2.918, 6.309], [4.596, 0.791, 9.084], [2.522, 10.106, 11.0], [0.59, 2.769, 8.055], [10.373, 3.712, 5.758], [2.848, 2.047, 12.379], [10.183, 8.895, 5.41], [10.191, 5.412, 14.752], [5.353, 8.928, 15.039], [4.741, 5.347, 12.865], [9.962, 4.687, 22.768], [2.977, 6.036, 19.029], [8.148, 4.758, 19.189], [4.753, 0.894, 20.973], [1.212, 0.552, 23.061], [6.461, 8.46, 24.158], [2.957, 3.213, 24.161], [6.461, 9.934, 22.769], [4.28, 4.766, 17.014], [10.024, 2.294, 20.491], [6.461, 1.961, 22.576], [4.616, 3.304, 20.342], [4.718, 8.411, 20.071], [4.709, 1.917, 24.534], [1.211, 1.922, 24.534], [10.013, 7.623, 16.495], [6.364, 2.131, 20.35], [9.961, 3.215, 24.161], [2.962, 9.937, 22.775], [9.995, 7.467, 20.335], [6.458, 3.212, 24.16], [1.531, 8.558, 20.085], [1.211, 7.17, 24.534], [9.964, 8.464, 24.162], [2.68, 3.647, 16.549], [2.962, 1.964, 22.575], [8.301, 6.056, 20.825], [4.711, 0.55, 23.06], [4.709, 5.798, 23.054], [8.382, 10.226, 19.388], [6.464, 7.21, 22.572], [1.257, 5.005, 17.034], [8.207, 1.917, 24.532], [1.144, 10.211, 18.922], [3.787, 0.458, 15.467], [3.006, 1.998, 20.407], [8.212, 7.167, 24.527], [1.21, 5.803, 23.058], [6.325, 7.33, 20.498], [1.207, 4.364, 24.587], [2.704, 3.369, 18.557], [1.118, 0.777, 20.887], [2.86, 0.701, 18.962], [4.71, 4.358, 24.582], [1.243, 4.778, 19.277], [4.736, 5.966, 20.961], [9.967, 1.966, 22.577], [2.962, 8.462, 24.16], [1.63, 10.124, 14.265], [6.382, 6.141, 18.899], [9.964, 0.982, 18.87], [6.509, 3.587, 18.768], [8.209, 4.359, 24.583], [1.31, 3.337, 20.705], [9.964, 9.936, 22.774], [7.937, 8.546, 20.386], [9.91, 8.946, 18.943], [6.46, 4.684, 22.768], [3.075, 7.362, 20.507], [9.968, 3.705, 18.959], [4.712, 7.165, 24.527], [2.96, 7.214, 22.574], [9.972, 7.216, 22.575], [1.692, 1.915, 15.909], [8.21, 5.799, 23.056], [8.338, 0.788, 20.998], [2.958, 4.686, 22.772], [8.211, 0.548, 23.061], [4.713, 9.607, 24.585], [8.21, 9.608, 24.586], [1.213, 9.612, 24.591], [4.767, 4.792, 18.949], [8.15, 3.253, 20.639], [1.142, 6.109, 20.915], [6.83, 0.801, 18.818], [4.854, 9.875, 17.786], [7.46, 8.454, 13.391], [6.272, 0.83, 14.231], [5.412, 2.794, 12.766], [6.288, 5.648, 15.373], [8.371, 2.143, 16.716], [10.002, 5.896, 16.652], [3.763, 3.613, 13.214], [2.993, 7.447, 16.093], [10.123, 6.179, 18.814], [9.619, 9.412, 14.183], [0.129, 2.226, 13.546], [8.35, 5.144, 17.134]]}, "structure_after_r2SCAN": {"cell_angstrom": [10.5, 10.5, 30.0], "elements": "Si Si Si O O Si O Si O O O O O Si O Si O Si O O O Si O O Si O O O O O Si Si Si O Si Si O Si O O O O Si O Si O O O O O Si Si O O O Si Si O O O Si O O Si O O O O O O O O O O Hf O Hf Hf Hf O O Hf O O O O O O Hf Hf O Hf Hf O O Hf Hf O O Hf Hf Hf O O O Hf O Hf O Hf Hf O O O O O Hf O O Hf O O O O O O O O O O Hf O O O O O Hf O O Hf O O O Hf O O O Rb Rb O O Rb Rb Ta Ta Rb O O Rb O", "tags": "0111111110000101010111011111001000110011111001111100000000010000100101112111222211211221122121221212212121112212111211221111212112112221212222211111111111111111", "positions_angstrom": [[6.223, 4.49, 6.778], [6.503, 4.66, 9.788], [8.339, 2.48, 10.941], [1.866, 7.343, 10.619], [0.54, 9.001, 12.045], [1.427, 5.82, 10.892], [0.844, 5.062, 9.598], [1.028, 5.666, 13.713], [2.343, 4.707, 13.775], [4.187, 0.811, 6.127], [7.568, 8.087, 6.229], [6.368, 3.982, 8.306], [7.666, 4.291, 6.03], [2.603, -0.084, 15.741], [9.73, 7.758, 7.71], [5.261, 10.032, 14.261], [4.166, 2.169, 8.322], [6.97, 2.109, 13.619], [9.373, 4.705, 7.964], [8.279, 2.159, 12.525], [4.964, 4.724, 10.212], [3.581, 0.515, 11.832], [4.89, 8.663, 6.582], [0.44, 5.597, 12.164], [0.739, 8.881, 13.747], [7.284, 3.644, 10.699], [4.098, 3.091, 14.925], [6.699, 9.091, 10.745], [3.679, 10.112, 8.421], [10.27, 10.38, 7.438], [7.258, 10.267, 9.664], [9.988, 9.17, 8.452], [6.169, 7.696, 7.038], [6.127, 0.39, 8.603], [6.256, 7.59, 10.211], [4.383, 5.711, 11.342], [9.416, 6.224, 5.681], [9.2, 7.764, 6.176], [9.7, 3.078, 10.225], [2.856, 5.174, 11.246], [4.387, 10.125, 12.872], [1.278, 7.282, 13.965], [1.46, 8.913, 10.691], [8.571, 9.499, 9.129], [10.389, 3.931, 8.977], [2.27, 9.384, 16.953], [7.896, 1.076, 10.314], [4.605, 0.981, 10.654], [4.836, 7.233, 10.938], [7.471, 2.891, 14.867], [9.216, 4.729, 6.334], [3.746, 9.859, 6.801], [6.428, 7.874, 8.662], [5.076, 3.48, 6.172], [2.205, 9.547, 6.26], [0.645, 10.102, 6.105], [0.906, 2.618, 6.435], [0.977, 9.071, 9.072], [0.717, 1.18, 5.633], [7.097, 6.159, 10.259], [3.995, 2.358, 6.701], [5.842, 6.102, 6.74], [2.51, 2.918, 6.309], [4.596, 0.791, 9.084], [2.541, 10.075, 11.0], [0.59, 2.769, 8.055], [10.373, 3.712, 5.758], [2.976, 1.924, 12.444], [10.183, 8.895, 5.41], [10.53, 5.057, 14.821], [5.716, 8.578, 14.668], [4.809, 5.27, 12.829], [10.59, 4.077, 22.845], [3.596, 5.415, 19.139], [8.729, 4.07, 19.318], [5.356, 0.266, 21.047], [1.841, -0.058, 23.138], [7.09, 7.85, 24.235], [3.586, 2.603, 24.238], [7.09, 9.324, 22.846], [4.906, 4.068, 17.163], [10.645, 1.678, 20.58], [7.089, 1.351, 22.653], [5.226, 2.68, 20.46], [5.378, 7.776, 20.069], [5.338, 1.307, 24.61], [1.839, 1.312, 24.61], [9.723, 6.987, 16.632], [6.96, 1.462, 20.439], [10.589, 2.605, 24.238], [3.591, 9.327, 22.852], [10.587, 6.872, 20.424], [7.086, 2.602, 24.237], [2.223, 7.986, 20.12], [1.84, 6.56, 24.611], [10.592, 7.854, 24.239], [3.183, 3.104, 16.771], [3.59, 1.354, 22.652], [8.935, 5.435, 20.903], [5.339, -0.06, 23.137], [5.337, 5.188, 23.131], [9.005, 9.61, 19.436], [7.092, 6.6, 22.648], [1.799, 4.487, 17.076], [8.835, 1.307, 24.609], [1.772, 9.632, 18.992], [4.228, 0.073, 15.448], [3.605, 1.4, 20.493], [8.84, 6.557, 24.604], [1.839, 5.193, 23.135], [6.969, 6.711, 20.564], [1.835, 3.754, 24.664], [3.257, 2.788, 18.742], [1.743, 0.172, 20.942], [3.483, 0.134, 18.998], [5.338, 3.748, 24.659], [1.826, 4.207, 19.411], [5.382, 5.365, 21.037], [10.595, 1.356, 22.654], [3.59, 7.852, 24.237], [1.995, 9.811, 14.313], [7.031, 5.485, 18.973], [10.569, 0.392, 18.934], [7.105, 2.915, 18.886], [8.838, 3.749, 24.66], [1.906, 2.758, 20.846], [10.592, 9.326, 22.851], [8.582, 7.924, 20.455], [10.568, 8.345, 19.044], [7.088, 4.074, 22.845], [3.722, 6.776, 20.572], [10.586, 3.125, 19.109], [5.341, 6.555, 24.604], [3.588, 6.604, 22.651], [10.6, 6.606, 22.652], [2.133, 1.438, 16.092], [8.838, 5.189, 23.133], [8.954, 0.148, 21.06], [3.586, 4.076, 22.849], [8.839, -0.062, 23.138], [5.342, 8.997, 24.662], [8.838, 8.998, 24.663], [1.842, 9.002, 24.668], [5.382, 4.166, 19.085], [8.755, 2.615, 20.753], [1.735, 5.542, 20.992], [7.412, 0.132, 18.891], [5.408, 9.28, 17.713], [7.975, 8.107, 13.288], [6.545, 0.546, 13.996], [5.631, 2.712, 12.831], [6.917, 5.285, 15.691], [8.689, 1.409, 16.659], [10.394, 5.374, 16.796], [3.928, 3.489, 13.214], [3.636, 6.929, 15.524], [10.719, 5.627, 18.847], [9.915, 9.393, 14.381], [0.281, 1.943, 13.808], [8.986, 4.27, 17.218]]}, "run_times": ["melt and quench of 2 cells with the learned potential PET-MAD, 64 runs (160 atoms): 2,483 to 6,581 s each on 4 vCPUs (AMD EPYC, Intel Xeon).", "r²SCAN relaxation, 122 runs (160 atoms): 119 to 1,539 s each on 16 vCPUs (AMD EPYC, Intel Xeon).", "HSE06 single point, 3 runs (160 atoms): 380 to 467 s each on 16 vCPUs (AMD EPYC)."]}